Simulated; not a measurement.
{"formula": "CsRb2MgF5", "space_group": "Immm", "property": "band gap", "method": {"name": "HSE06, without phonons or spin–orbit coupling, but for the values that name the coupling", "program": "dft"}, "notes": ["HSE06's band edges were sought on its k-mesh, at points where the ground state's bands lie at or near their edges, and where its own levels pointed to a narrower gap. So a place that symmetry doesn't fix is usually taken from those bands, and is only rough.", "Coordinates of k are in the reciprocal axes of the conventional cell."], "structure": {"cell": {"a": 4.084, "b": 6.465, "c": 12.666}, "sites": [["Cs", "2a", 0, 0, 0], ["Rb", "4j", 0.5, 0, 0.2811], ["Mg", "2c", 0.5, 0.5, 0], ["F", "2d", 0.5, 0, 0.5], ["F", "8l", 0, 0.2164, 0.3853]], "relaxed_in": "r²SCAN", "starting_structure": "a calculated one from the Alexandria database"}, "values": {"band_gap_eV": 7.84, "gap_type": "indirect, but nearly direct", "valence_top_at": "near k = (0.36, 0.5, 0.5)", "conduction_bottom_at": "Γ", "least_direct_gap_eV": 7.85, "least_direct_gap_at": "Γ", "band_gap_with_spin_orbit_eV": 7.84}, "ground_state": {"method": "r²SCAN", "program": "dft", "energy_above_hull_meV_per_atom": 12, "band_gap_eV": 6.59, "magnetic_order": "none"}, "notes_on_the_results": {"notes": ["Spin–orbit coupling doesn't change the gap in r²SCAN on this structure, and so is taken not to change HSE06's."], "on_the_method": {"known_error": "In our tests on 19 halides to which it gave over 6 eV, HSE06 was 2 eV narrower than the measured gap on average."}}, "run_times": {"this_property": ["HSE06 single point with band energies (9 atoms, 45 k-points, bands at 7 k-points): 13 s on 16 vCPUs (Intel Xeon).", "r²SCAN+SOC single point with band energies (9 atoms, 72 k-points, with a search for the band edges over many further k-points): 7 s on 16 vCPUs (AMD EPYC).", "Together these used 5.3 vCPU-minutes.", "Of these, the runs added for a study of the band edges with spin–orbit coupling (methods run: r²SCAN+SOC) used 1.9 vCPU-minutes.", "A calculation may also rest on runs that weren't added for it."]}}